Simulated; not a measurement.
{"formula": "Ba2LaAg2TaO8", "space_group": "P4/mmm", "property": "Bader charges", "method": {"name": "r²SCAN, with Bader's analysis of the density", "program": "our DFT code", "known_error": "In our tests on over 100 crystals, our DFT code's and VASP's mean charges of an element differed by 0.01 e in the median, and by about 0.3 e at most, in perchlorates, where our DFT code's match a calculation with all the electrons."}, "notes": ["Sites are numbered by element in the order of the structure's list, and are given only where an element's atoms differ by 0.05 e or more.", "A Bader charge is not an oxidation state: in a salt it's usually smaller, and in an alloy it also counts how the atoms share the space.", "Our own script averages the atoms' charges, and gives any maximum of the density on a bond between two like atoms of a non-metal or metalloid to those atoms.", "Electrons between the atoms, as in an electride, count as an atom's unless the density has a maximum there.", "The values leave out spin–orbit coupling."], "caution": "The crystal's structure or ground state is in some doubt; see the notes after the results.", "structure": {"cell": {"a": 4.122, "c": 12.162}, "sites": [["Ag", "2g", 0, 0, 0.1348], ["Ba", "2h", 0.5, 0.5, 0.31], ["La", "1c", 0.5, 0.5, 0], ["Ta", "1b", 0, 0, 0.5], ["O", "2e", 0, 0.5, 0.5], ["O", "2g", 0, 0, 0.3413], ["O", "4i", 0, 0.5, 0.1265]], "relaxed_in": "r²SCAN", "starting_structure": "a calculated one from the Open Quantum Materials Database"}, "values": {"mean_charges_e": {"Ag": 0.9, "Ba": 1.62, "La": 2.12, "Ta": 2.98, "O": -1.27}, "charges_of_unlike_sites_e": {"O1": -1.36, "O2": -1.33, "O3": -1.19}, "mean_basin_volumes_Å3": {"Ag": 14.3, "Ba": 23.4, "La": 17.4, "Ta": 9.2, "O": 13.1}}, "ground_state": {"method": "r²SCAN", "program": "our DFT code", "energy_above_hull_meV_per_atom": 32, "magnetic_order": "none"}, "notes_on_the_results": {"notes": ["The remaining notes are on the crystal's structure and ground state.", "By the formula's charges, there are holes on its Ag or its anions, which r²SCAN may spread too far. So the real crystal may have moments or a gap, as most other salts with such holes do in our calculations."]}, "run_times": {"this_property": ["Our DFT code, r²SCAN single point with Bader charges (14 atoms, 432 k-points): 30 s on 4 vCPUs (AMD EPYC)."]}}